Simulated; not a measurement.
{"formula": "Li2UMoO6", "space_group": "P1", "property": "magnetic ground state among collinear orders", "method": {"name": "r²SCAN+U (U = 1 eV on uranium and 2.7 eV on Mo)", "program": "dft", "known_error": "On oxides and halides of Ce and uranium we have tested it on only two measured magnets, which are too few to give its error."}, "notes": ["The moments are spins alone, and a site's is that within a sphere whose radius is about 0.4 of its atom's shortest bond. That holds only a third to three quarters of a 4d or 5d ion's spin.", "The values with spin–orbit coupling rest on a further run, with no atom moved and the spins started along c. All the others leave it out.", "The gap in r²SCAN+U may be too narrow, but a U on Mo or W can also open a gap in a crystal that is really a metal.", "With a U, an order of the d orbitals can distort a crystal far more than it really does."], "caution": "Some of these results are doubtful; see the notes after them.", "values": {"magnetic_order": "antiferromagnetic", "kind_of_order_is_decided_in_this_method": false, "net_moment_μB_per_formula_unit": 0.0, "site_moments_μB": {"U": [0.05, -0.05], "Mo": [1.05, -1.05]}, "with_spin_orbit": {"sizes_of_spin_moments_μB": {"Mo": 1.05}}, "without_it_on_the_same_k_points": {"sizes_of_spin_moments_μB": {"Mo": 1.05}}, "list_of_orders_from_another_structure_or_filling": [{"order": "parallel spins", "energy_meV_per_magnetic_atom": 0}, {"order": "the ground state's order (spins opposed in 2/3 of the Mo–Mo pairs at 5.24 Å and 2/3 at 5.66 Å)", "energy_meV_per_magnetic_atom": 1.4}, {"order": "spins opposed in none of the Mo–Mo pairs at 5.24 Å and half at 5.66 Å", "energy_meV_per_magnetic_atom": 3.4}, {"order": "spins opposed in none of the Mo–Mo pairs at 5.24 Å and all at 5.66 Å", "energy_meV_per_magnetic_atom": 6.5}]}, "structure": {"cell": {"a": 5.224, "b": 5.267, "c": 5.624, "alpha": 62.84, "beta": 62.4, "gamma": 60.31}, "sites": [["Li", "1a", 0, 0, 0], ["Li", "1a", 0.487, 0.5076, 0.5069], ["U", "1a", 0.2745, 0.2844, 0.1584], ["Mo", "1a", 0.7739, 0.7887, 0.6562], ["O", "1a", 0.0445, 0.3961, 0.8948], ["O", "1a", 0.1538, 0.89, 0.3919], ["O", "1a", 0.4003, 0.6747, 0.8813], ["O", "1a", 0.5358, 0.1775, 0.3913], ["O", "1a", 0.6736, 0.0408, 0.8859], ["O", "1a", 0.88, 0.5613, 0.3941]], "relaxed_in": "r²SCAN+U (U = 1 eV on uranium and 2.7 eV on Mo)", "starting_structure": "a calculated one from the Alexandria database"}, "ground_state": {"method": "r²SCAN+U", "program": "dft", "energy_above_hull_meV_per_atom": 93}, "notes_on_the_results": {"notes": ["By their coarse meshes of k-points, the list's energies can be several meV off.", "The runs in the list of orders had another structure, spin state or filling of the orbitals than the ground state, so their energies don't measure the coupling of its spins.", "The crystal's relaxation began in space group R3 with 10 atoms in the primitive cell, and didn't keep that symmetry.", "Started from a learned potential's guess instead, DFT relaxes the crystal into another form, with space group R-3 and 11.46 Å³ per atom, which is 5 meV per atom lower. That form is antiferromagnetic, with moments of up to 1.05 μB within atomic spheres.", "The magnetic order is undecided, since the lowest states are too close to rank with confidence. One of them has a net moment of 2.0 μB per formula unit, and the values are for another. Spins are opposed in all of the Mo–Mo pairs at 5.22 Å and in half at 5.27 Å. The spins form alternating (101) layers, 3.8 Å apart.", "This is the lowest state found from six collinear starts. The list's distances and energies, per Mo, are from rougher runs with fewer k-points, on the structure to which parallel spins first relaxed. With the two compared states relaxed and with the full k-points, this state lies 0.4 meV per Mo below parallel spins. In the rougher runs, an opposed order at +1.4 meV per Mo has a gap in r²SCAN+U that is 0.18 eV wider than parallel spins'. The list leaves out further states, from +10.8 up.", "Parallel spins gain 41 meV per Mo by a distortion that changes the crystal's symmetry, to which an opposed order led, and the comparison allows for that. Much of that gain may come from another filling of the f orbitals, and not from the atoms' moves.", "The electrons with a U may settle in several states, and this is the lowest that a search found in this cell. The orbitals with a U have less symmetry than the starting structure, and the atoms were free to follow."]}}